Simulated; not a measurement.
{"formula": "Ca3AgIn12", "space_group": "P4/mmm", "property": "optical response and colour of a metal", "method": {"name": "r²SCAN", "program": "dft", "known_error": "In our tests on 21 metals, its reflectance near 633 nm missed the measured one by 4 percentage points in the median, but by 19 to 28 in copper, TiN and AuAl₂, and in an earlier test by 38 in VN."}, "notes": ["The spectrum is that of independent particles, without local fields or spin–orbit coupling. The free electrons' damping isn't calculated, but taken as 0.1 eV. The transitions between bands are smeared by 0.1 eV, and their lifetimes, which would smooth peaks and dips, are left out.", "A reflectance is a flat surface's at normal incidence, and the colour is that of its mirror reflection in daylight. They and ε are means over polarisations. The film is free-standing and has that mean ε, and the sunlight is AM1.5G. The sphere is far smaller than the wavelength, and a value for a range is a mean over photon energy.", "The lowest plasmon is taken as the first energy at which ε₁ rises through zero with an ε₂ under 2, or under 5 if that zero is sharp. The strongest peak of energy loss can lie far higher. Over 8 eV ε₁ often grazes zero, so the plasmon can be many eV wide, and another zero could have counted. Its energy hasn't been tested against measurement."], "structure": {"cell": {"a": 4.645, "c": 18.631}, "sites": [["Ca", "1a", 0, 0, 0], ["Ca", "2g", 0, 0, 0.2572], ["Ag", "1b", 0, 0, 0.5], ["In", "1c", 0.5, 0.5, 0], ["In", "1d", 0.5, 0.5, 0.5], ["In", "2h", 0.5, 0.5, 0.2498], ["In", "4i", 0, 0.5, 0.128], ["In", "4i", 0, 0.5, 0.3863]], "relaxed_in": "r²SCAN", "starting_structure": "a calculated one from the Alexandria database"}, "values": {"unscreened_plasma_energy_of_free_electrons_eV": 6.16, "least_unscreened_plasma_energy_over_polarisations_eV": 5.2, "polarisation_of_plasmon_and_onset": "across c", "lowest_plasmon_eV": 11.4, "interband_onset_eV": null, "reflectance_percent": {"450 nm": 81, "550 nm": 83, "633 nm": 83, "650 nm": 83}, "permittivity_at_633_nm": {"ε1": -29, "ε2": 18}, "interband_ε2": {"0.5 eV": 102, "0.75 eV": 95, "1 eV": 70, "1.25 eV": 48, "1.5 eV": 32, "2 eV": 16, "3 eV": 6.1, "5 eV": 3.5}, "plasmonic_quality_−ε1/ε2_at_633_nm": 1.6, "colour_CIELAB": {"L*": 93, "a*": -1, "b*": 2, "C*": 2}, "sunlight_absorbed_by_an_opaque_piece_percent": 17, "daylight_through_a_10_nm_film_percent": 20, "width_of_hyperbolic_range_eV": 0.0, "absorption_of_a_small_sphere_in_water_um2_per_um3": {"400 to 700 nm": 9.3, "700 to 1350 nm": 1.8}, "mean_interband_ε2_from_800_to_2500_nm": 67}, "ground_state": {"method": "r²SCAN", "program": "dft", "energy_above_hull_meV_per_atom": 49, "magnetic_order": "none"}, "notes_on_the_results": {"notes": ["The free electrons' plasma energy is 6.16 eV (6.6 across c and 5.2 along c). The plasmon is given for light polarised across c, where the crystal conducts best. With the transitions between bands, the lowest plasmon lies at 11.40 eV, where that polarisation's ε₁ rises through zero and ε₂, with the free electrons' part, is 0.19.", "For light polarised across c, the ε₂ of the transitions between bands is already over 1 at 0.3 eV, the lowest energy that is looked at, so no onset is given. A clear window, in which it stays under 1 just above the plasmon, is looked for only where the plasmon lies under 5 eV.", "The absorption of a small sphere of it in water has no strong, clear peak between 0.5 and 5 eV, but rises to 145 μm² per μm³ by 5 eV. The sphere's plasmon needs ε₁ near −3.5 and a small ε₂."]}, "run_times": {"this_property": ["r²SCAN single point with independent-particle optics (16 atoms, 196 k-points, 98-point k-mesh for the optics, 232 bands, k·p interpolation between the k-points): 2.8 min on 4 vCPUs (AMD EPYC)."]}}